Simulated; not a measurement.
{"formula": "Li5Cr3(PO4)4", "space_group": "P1", "property": "orbital make-up of the electronic states", "method": {"name": "r²SCAN+U (U = 1 eV on Cr), with Löwdin's projections of the states", "program": "our DFT code", "known_error": "In our tests on eleven compounds of Cr to Ni, VASP's U, which acts on other orbitals than our DFT code's, gave the d states 1 to 9 points more of the valence edge, in one made the lowest empty state another band's, and moved the d states' centre up by up to 0.4 eV and the anion's p down by up to 0.6 in the five where those were compared, while another choice of orbitals often changes a share by 10 to 60% of itself."}, "notes": ["Our DFT code projects the states on free atoms' orbitals, made orthogonal by Löwdin's method, and our own script averages over energy, so counts and shares are approximate.", "A shell's centre is the mean energy of the middle 80% of its filled states, over all its element's atoms, and its marks are the means around their 10% and 90% points. Its count includes its share of the bonds, so a formally empty shell has one too.", "What a shell has below the lowest energy that is counted, as in the 2s bands of N, O and F, is left out, so its count can be short.", "Energies are from the valence-band top, and states are counted down to −12 eV. A shell may have gaps between its marks, so its centre is a mean and needn't be a level. Weight in a distant band can pull a mark far out, and the centre too.", "The U lowers the filled states of the shell that it acts on and raises the empty ones, so these figures depend on its size.", "The shares of the highest filled and the lowest empty state are means over any states that are degenerate with them. Those within 0.3 eV can differ, since a flatter band nearby can outweigh that state.", "The rest of the states lies in shells that aren't named, such as most elements' outer s, or in no orbital, as between the atoms. Most metals' empty p shells aren't projected on, so their neighbours' counts and shares take in part of that weight.", "The remaining notes are on the crystal's structure and ground state.", "In our tests on oxides, the gap in r²SCAN with a U missed measured ones by 0.5 eV on average, and was about as often too wide as too narrow.", "r²SCAN+U can choose the wrong magnetic order, or give one to a crystal that really has none."], "caution": "The crystal's structure or ground state is in some doubt; see the notes after the results.", "structure": {"cell": {"a": 4.935, "b": 7.879, "c": 8.447, "alpha": 109.58, "beta": 90.65, "gamma": 104.93}, "sites": [["Li", "1a", 0, 0, 0], ["Li", "1a", 0.0415, 0.1175, 0.3927], ["Li", "1a", 0.4396, 0.8669, 0.3981], ["Li", "1a", 0.6066, 0.0656, 0.8019], ["Li", "1a", 0.6643, 0.1969, 0.2053], ["Cr", "1a", 0.2495, 0.3512, 0.83], ["Cr", "1a", 0.3338, 0.6049, 0.6047], ["Cr", "1a", 0.8352, 0.6079, 0.1163], ["P", "1a", 0.2458, 0.4066, 0.2064], ["P", "1a", 0.42, 0.7975, 0.0151], ["P", "1a", 0.7053, 0.3074, 0.5669], ["P", "1a", 0.9652, 0.8974, 0.6334], ["O", "1a", 0.0363, 0.3717, 0.5978], ["O", "1a", 0.0377, 0.0822, 0.7938], ["O", "1a", 0.0816, 0.9312, 0.4783], ["O", "1a", 0.0819, 0.7608, 0.6859], ["O", "1a", 0.0905, 0.437, 0.0592], ["O", "1a", 0.088, 0.2154, 0.2126], ["O", "1a", 0.1191, 0.8049, 0.0554], ["O", "1a", 0.2349, 0.5698, 0.3664], ["O", "1a", 0.4193, 0.6283, 0.8504], ["O", "1a", 0.5468, 0.4019, 0.1628], ["O", "1a", 0.5713, 0.7694, 0.1605], ["O", "1a", 0.5781, 0.9805, 0.9923], ["O", "1a", 0.5923, 0.4539, 0.5305], ["O", "1a", 0.5905, 0.269, 0.7242], ["O", "1a", 0.6347, 0.1283, 0.4104], ["O", "1a", 0.6351, 0.8368, 0.6105]], "relaxed_in": "r²SCAN+U (U = 1 eV on Cr)", "starting_structure": "a calculated one from the Materials Project"}, "values": {"filled_shells": {"Cr 3d": {"electrons_per_atom": 4.3, "centre_eV": -2.2, "lower_mark_eV": -6.5, "upper_mark_eV": -0.4}, "P 3p": {"electrons_per_atom": 1.1, "centre_eV": -7.28, "lower_mark_eV": -8.1, "upper_mark_eV": -4.8}, "O 2p": {"electrons_per_atom": 5.1, "centre_eV": -5.02, "lower_mark_eV": -8.3, "upper_mark_eV": -2.8}}, "shares_within_0.3_eV_of_the_valence_band_top_percent": {"Cr 3d": 78, "O 2p": 15, "P 3p": 1, "the rest": 6}, "shares_within_0.3_eV_of_the_conduction_band_bottom_percent": {"Cr 3d": 70, "O 2p": 18, "P 3p": 2, "the rest": 10}, "shares_of_the_highest_filled_state_percent": {"Cr 3d": 76, "O 2p": 17, "P 3p": 1, "the rest": 6}, "shares_of_the_lowest_empty_state_percent": {"Cr 3d": 70, "O 2p": 17, "P 3p": 2, "the rest": 11}, "other_spins_edge_below_the_valence_band_top_eV": 0.56, "other_spins_edge_above_the_conduction_band_bottom_eV": 0.5, "top_and_bottom_have_opposite_spins": true}, "ground_state": {"method": "r²SCAN+U", "program": "our DFT code", "energy_above_hull_meV_per_atom": 13, "magnetic_order": "ferrimagnetic", "kind_of_order_is_decided_in_this_method": false}, "notes_on_the_results": {"notes": ["The remaining notes are on the crystal's structure and ground state.", "The magnetic order is undecided, since the lowest states are too close to rank with confidence.", "The electrons with a U may settle in several states, and this is the lowest that a search found in this cell."]}, "run_times": {"this_property": ["Our DFT code, r²SCAN+U single point with density of states (28 atoms, 96 k-points, 672-point k-mesh for the density of states, spin-polarised): 10 min on 16 vCPUs (Intel Xeon)."]}}